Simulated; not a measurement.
{"formula": "BaTiO3", "space_group": "P6_3/mmc", "property": "point defect", "of": {"defect": "Cl on O's site", "site": ["O", "6h", 0.5179, 0.0358, 0.25]}, "method": {"name": "DD-RSH-CAM supercell at one k-point, with the atoms held where r²SCAN left them after a search in PBEsol, and corrected for its size", "program": "Our DFT code for the hybrid's energies, with VASP 6.6.1 for the search and the defect's orbitals, our DFT code for the band gap and the permittivities, and pydefect 0.10.1 for the correction", "known_error": "Seventeen donors' levels were 0.19 eV from measured ones on average, but the six deeper than 0.1 eV were 0.4 off and the worst 1.7. Those checks against measurement, and any on this hybrid's levels in the notes, took its energies from VASP, and weren't repeated with our DFT code's, which are used here."}, "notes": ["Only the nearest neighbours are listed, so longer bonds may be left out.", "The remaining notes are on the crystal's structure and ground state.", "The crystal lies 8 meV per atom above another structure of this formula, a measured one (COD 9016624) in space group R3m.", "A real form can lie above another if it is made at high pressure or temperature. DFT can also misrank two forms, as r²SCAN puts rutile above anatase, and hcp Co above bcc.", "The gap in r²SCAN is typically 20 to 30% too narrow, by our tests."], "caution": "Some of these results are doubtful; see the notes after them.", "values": {"host_band_gap_eV": 4.28, "stable_charges": [1, 0], "further_charges_may_be_stable": true, "transition_levels": [{"charges": "+1/0", "above_valence_band_eV": 3.99, "below_conduction_band_eV": 0.29}]}, "structure": {"cell": {"a": 5.727, "c": 13.954}, "sites": [["Ba", "2b", 0, 0, 0.25], ["Ba", "4f", "1/3", "2/3", 0.097], ["Ti", "2a", 0, 0, 0], ["Ti", "4f", "1/3", "2/3", 0.6537], ["O", "6h", 0.5179, 0.0358, 0.25], ["O", "12k", 0.1652, 0.3304, 0.5806]], "relaxed_in": "r²SCAN", "starting_structure": "a measured one from the Crystallography Open Database"}, "ground_state": {"method": "r²SCAN", "program": "our DFT code", "energy_above_hull_meV_per_atom": 8, "magnetic_order": "none"}, "notes_on_the_results": {"notes": ["The perfect crystal gains by a distortion that a defect or a carrier set off in another calculation, so it is probably unstable at 0 K, and these numbers are for the undistorted form.", "Charges from +1 to −1 were calculated, in a supercell of 90 atoms whose images lie 9.9 Å apart. There, at one mean-value k-point, away from Γ, VASP relaxed ten defect structures with PBEsol, and then, with r²SCAN, the best at each charge that the defect held. A relaxation stops, often at its first step in the second functional, once it is predicted to gain under 4 meV more in the first or 8 meV in the second, and that gain is counted. One that runs out of steps may have up to 50 meV left. The size correction (after Kumagai and Oba) uses a static permittivity taken as 121 to over 200 by axis. In our DFT code's perturbation theory with r²SCAN a polar vibration is imaginary, at 123i cm⁻¹, so the crystal has no static permittivity of its own, and that vibration is taken as real and very soft. Of two sites it is on the one that is lowest at a charge of +1, by 0.55 eV in PBEsol. Its other charges were started only there, and on another site its levels may differ.", "VASP then ran DD-RSH-CAM on two of the defect's structures and on the perfect cell, with the atoms held. Those are the states that were stable in r²SCAN or might become so, and the hybrid hasn't tested any other charge. The valence-band top is the perfect cell's highest level, moved by r²SCAN's step from its k-point to the true top, and the gap of 4.3 eV is DD-RSH-CAM's by our DFT code. DD-RSH-CAM's share of exact exchange falls from 100% at short range to 18% at long range, which is the inverse of the crystal's electronic permittivity, and is half way between at 0.3 Å. Where a band edge is made of d levels whose shell isn't full, DD-RSH-CAM's gap can be far too wide: by 1 to 3 eV in the monoxides from MnO to NiO (Liu et al., 2020, J. Phys.: Condens. Matter 32, 015502). In our tests it is 0.7 eV too wide in TiO₂, whose shell is empty, and in LiCoO₂, whose cobalt has no moment, it is 6.5 eV where HSE06 gives 4.2. Our DFT code then ran each of VASP's DD-RSH-CAM supercells again, with its own PAW files, starting from VASP's spins, and sought no other spin. The hybrid's energies and forces, the potentials for its size corrections and the perfect cell's levels are all our DFT code's. VASP's runs give only the shapes and heights of the defect's orbitals, which decide whether a state counts, and the atoms' shares of the spin.", "As the Fermi level rises through the gap, the defect's charge goes from +1 to 0. (+1/0) lies 3.99 eV above the valence-band top and 0.29 eV below the conduction-band bottom. No negative state was found to be stable in the gap (but no starting structure put a second electron into the first one's distortion).", "Counting from the valence-band top, the study from r²SCAN's energies, in HSE06's gap of 3.3 eV, has (+1/0) at 3.24 eV. That puts (+1/0) 0.08 eV below HSE06's conduction-band bottom. That study's energy at a charge of 0 isn't plain r²SCAN's, whose self-interaction tends to spread a carrier. The trapped electron's energy is taken from its orbital, as calculated in the same structure without that carrier. Not all of that study's levels are settled. That study's figures are by VASP.", "At a charge of +1, it has 2 Ti at 2.49 Å, 4 Ba at 2.80 to 3.01 Å and 8 O at 2.83 to 3.00 Å, where O had 2 Ti at 2.00 Å, 6 O at 2.56 to 2.84 Å and 4 Ba at 2.81 to 2.87 Å, and lies 0.4 Å off the site. At a charge of 0, with one unpaired electron and 75% of the atoms' spin on one Ti, it has 2 Ti at 2.49 Å, 4 Ba at 2.82 to 3.01 Å and 8 O at 2.84 to 3.00 Å, where O had 2 Ti at 2.00 Å, 6 O at 2.56 to 2.84 Å and 4 Ba at 2.81 to 2.87 Å, and lies 0.4 Å off the site.", "At a charge of 0, DD-RSH-CAM leaves a force of 2.0 eV/Å, net of any in the perfect cell, on an atom, so that state might gain up to some tenths of an eV by relaxing.", "At a charge of −1 the extra electrons spread widely from each of the search's usual starting structures that settled in PBEsol, whose conduction band lies too low. So three distorted starting structures were relaxed again at a k-point where that band lies 0.19 eV higher. None gave a settled structure with those electrons localised in the gap. A DX centre isn't ruled out."]}, "run_times": {"this_property": ["Our DFT code, r²SCAN DFPT permittivity and Born charges with their ground state (30 atoms, 50 k-points, further k-points of its own for the field's response): 27 s on 16 vCPUs (AMD EPYC).", "Our DFT code, RPA@r²SCAN dielectric matrix at one q-point with its ground state (30 atoms, 4 k-points, 1,653 empty bands, 150 eV screening cutoff): 66 s on 16 vCPUs (AMD EPYC).", "Our DFT code, DD-RSH-CAM single point (30 atoms, 32 k-points): 1.7 min on 16 vCPUs (AMD EPYC).", "Our DFT code, r²SCAN single point (30 atoms, 32 k-points): 21 s on 4 vCPUs (Intel Xeon Platinum 8488C).", "Our DFT code, HSE06 single point (30 atoms, 32 k-points): 66 s on 16 vCPUs (AMD EPYC).", "Our DFT code, r²SCAN single point with band energies (30 atoms, 75 k-points, bands at 4 k-points): 23 s on 4 vCPUs (Intel Xeon 6975P-C).", "Our DFT code, r²SCAN DFPT Γ-point phonons, permittivity and Born charges with their ground state (30 atoms, 50 k-points, further k-points of its own for the field's response): 1.8 min on 16 vCPUs (AMD EPYC).", "pydefect, finite-size charge corrections, 14 runs: 2 to 5 s each on 4 vCPUs, summing to 37 s.", "Our DFT code, DD-RSH-CAM single point of a supercell, 3 runs (90 atoms, 1 k-point): from 5.4 min to 31 min (spin-polarised) on 4 vCPUs (Intel Xeon), summing to 49 min.", "Its runs, timed or not, include those on the perfect crystal, and the semilocal search for the defect's structures."]}}